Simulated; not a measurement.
{"material": "amorphous SiO₂/largely crystalline HfO₂ with an oxide layer of 75% Sr and 25% Al", "family": "dipole layers between amorphous silica and largely crystalline hafnia", "design": {"dopant": "Al", "codopant": "Sr", "share": 75}, "added_cations_1e14_per_cm2": {"Al": 1.81, "Sr": 5.44}, "method": "Learned potentials made this structure. NEP89 quenched the two films, and PET-MAD relaxed them, and then, with every mass set to 25 u, melted the middle of the stack at 5000 K, held it at 3200 K for 4.5 ps, cooled it to 1400 K in 9 ps and then to 100 K, and relaxed it. r²SCAN at 500 eV (PAW, Γ point, dipole correction) then relaxed it for up to 12 steps, towards 0.12 eV/Å. Atoms tagged 0 stayed where the potentials put them, and those tagged 2 moved as one body. The undoped stacks' and crystalline oxides' values were calculated beforehand in the DFT code, with the same PAW files. A threshold shift is the vacuum step of a blank, which is the same stack with a layer of HfO₂, less this stack's.", "check_against_measurements": "This method missed its check: for six elements, differences between mean shifts were 0.32 V off, where 0.25 was allowed and predicting no change gives 0.44. That supports a large change's direction, and not its size. The other quantities are unchecked. Measured with Al alone, in other stacks: +40 mV for each 10¹⁴/cm² (Suarez-Segovia et al., IEEE Electron Device Letters), and +0.12 V for 0.56 nm of its oxide (Zheng et al., IEEE Transactions on Electron Devices, 2022). Measured with Sr alone, in other stacks: the most negative of five caps of unknown dose (Kirsch et al., Applied Physics Letters, 2008), whose shifts were 0.25 to 0.6 V in size (Sivasubramani et al., VLSI Symposium 2007).", "limits": "There is no silicon channel, gate metal or fixed charge, and the layer was put at the interface by hand. The potentials have no explicit long-range electrostatics. PET-MAD's energies favour large dipoles more than r²SCAN's do, so it probably exaggerates differences between layers. The slab's free faces can set its gap. The melt's height is fixed by an assumed volume for each oxide, which the added thickness mostly repeats.", "note": "This is one small glass. Its step scatters from glass to glass by 0.6 to 1.2 V, depending on the layer, so only the mean of many is a prediction. A state's shares are as the DFT code divides it among the atoms, and another division would give other shares.", "zero_of_the_shifts": "The blank only adds HfO₂ to HfO₂, which should shift nothing, yet its vacuum step lies 0.26 ± 0.05 V from that of the stack with no layer, for an unknown cause. So the zero of these shifts is unsure by about that much, and those from the blank were mostly more negative than the measured ones.", "threshold_shift_of_all_cells_V": {"mean": -0.864, "standard_error": 0.083, "cells": 128, "mean_from_the_stack_with_no_layer": -0.599}, "r2SCAN": {"vacuum_step_hafnia_less_silica_eV": -0.438, "slab_gap_eV": 3.998, "highest_filled_state_shares": {"O": 0.96, "Si": 0.0, "Hf": 0.01, "Sr": 0.01, "Al": 0.02}, "lowest_empty_state_shares": {"O": 0.59, "Si": 0.07, "Hf": 0.12, "Sr": 0.2, "Al": 0.02}, "threshold_shift_V": -0.359, "largest_force_left_eV_per_angstrom": 0.23, "dopants": {"Al": {"effective_coordination_number": 3.85, "oxygen_bond_angstrom": 1.766, "share_of_its_oxygens_on_Si": 0.12, "share_of_its_oxygens_on_Hf": 0.75}, "Sr": {"effective_coordination_number": 5.02, "oxygen_bond_angstrom": 2.514, "share_of_its_oxygens_on_Si": 0.41, "share_of_its_oxygens_on_Hf": 0.59}}, "Si_O_Si_bridges": 44, "oxygens_on_one_Si": 8, "O_O_bonds": 0}, "structure_from_the_learned_potentials": {"cell_angstrom": [10.5, 10.5, 29.0], "elements": "O Si O O Si O O O Si O O O Si Si O O Si O O Si Si Si O O O O O O O Si Si O O Si O Si Si O Si O O O O O O O Si O O Si O Si O Si O Si O O O Si O O O Si O O Si Si O O O O O O Hf O O Hf O Hf O Hf O O Hf O O O O O O Hf O O Hf Hf O O Hf O Hf O O O O O O Hf Hf Hf O Hf O Hf Hf O Hf O O O O Hf O O O Hf Hf O O Hf O O O Hf O O Hf O O O Hf O O O Sr O Sr O O Sr O O Sr O Sr Al O Sr O O Al", "tags": "11101001111001111000000001101101110011010000100011111010011010010000101122212222121121212211212111112211211111222112112211221221122212111222122111111111111111111", "positions_angstrom": [[5.848, 2.254, 16.951], [9.64, 9.744, 12.195], [5.972, 6.164, 9.249], [5.727, 4.44, 7.426], [4.915, 2.228, 15.592], [9.86, 3.636, 6.026], [4.069, 10.345, 7.765], [7.636, 7.906, 10.542], [0.659, 1.796, 11.953], [6.802, 3.847, 9.792], [6.214, 7.705, 12.779], [3.89, 1.062, 5.422], [5.192, 7.603, 6.21], [5.977, 1.028, 10.983], [0.764, 5.131, 10.324], [3.214, 5.731, 9.245], [1.631, 6.189, 9.428], [2.062, 2.992, 5.775], [9.553, 6.292, 6.184], [6.739, 4.906, 8.584], [4.602, 10.347, 6.22], [10.162, 10.208, 6.652], [0.714, 2.523, 7.962], [4.682, 3.587, 5.338], [3.867, 2.398, 7.681], [0.038, 8.756, 13.046], [2.131, 1.3, 12.448], [0.279, 1.008, 5.855], [8.866, 2.221, 9.245], [8.589, 8.719, 9.494], [3.622, 2.554, 6.061], [1.755, 7.605, 10.264], [4.674, 1.35, 11.909], [6.899, 8.716, 11.753], [6.201, 0.14, 6.387], [4.479, 6.776, 9.054], [3.047, 7.986, 11.228], [0.623, 1.595, 10.36], [4.22, 1.172, 8.707], [3.136, 0.972, 9.903], [7.399, 4.626, 5.45], [4.439, 8.884, 5.512], [8.222, 4.952, 7.897], [5.248, 6.187, 5.416], [5.651, 1.358, 9.419], [1.017, 6.368, 7.892], [5.783, 4.693, 5.833], [9.318, 7.638, 8.52], [10.132, 5.832, 12.711], [10.373, 4.688, 11.656], [3.07, 9.539, 11.724], [3.262, 0.631, 11.491], [10.009, 0.827, 12.55], [8.778, 4.847, 6.35], [6.083, 9.933, 11.108], [7.301, 9.563, 6.89], [8.658, 9.953, 6.111], [0.56, 3.351, 12.367], [4.853, 0.786, 14.928], [10.303, 7.266, 7.276], [7.293, 1.886, 11.369], [10.142, 0.188, 8.206], [4.367, 7.405, 7.581], [8.027, 2.983, 10.395], [7.586, 9.566, 8.492], [0.325, 8.695, 6.622], [10.347, 1.604, 8.974], [0.586, 2.57, 6.347], [8.937, 4.042, 11.182], [6.732, 8.081, 6.487], [9.558, 9.567, 10.527], [4.356, 7.851, 10.247], [8.832, 9.43, 21.647], [5.333, 6.707, 21.847], [1.834, 8.182, 23.232], [7.153, 5.404, 19.916], [3.575, 1.786, 23.656], [0.08, 0.345, 22.126], [5.326, 4.178, 21.65], [0.08, 5.594, 22.133], [0.687, 4.978, 15.209], [5.335, 8.181, 23.237], [3.611, 5.32, 20.059], [3.734, 5.51, 15.956], [7.081, 0.343, 22.134], [1.251, 7.391, 16.921], [7.079, 1.783, 23.662], [7.13, 0.09, 20.047], [0.083, 9.477, 23.6], [1.831, 6.707, 21.845], [8.908, 7.843, 17.789], [8.833, 3.886, 19.456], [1.83, 1.458, 21.84], [6.89, 2.844, 19.639], [8.827, 2.93, 23.237], [1.885, 9.592, 19.532], [3.669, 10.434, 20.088], [0.222, 8.142, 19.545], [6.962, 1.288, 18.326], [3.57, 2.946, 19.12], [1.827, 2.929, 23.234], [7.086, 9.477, 23.61], [1.719, 5.097, 17.977], [10.432, 0.139, 19.924], [3.582, 7.037, 23.656], [6.715, 5.976, 15.361], [10.451, 10.382, 16.319], [5.176, 4.044, 19.517], [10.467, 1.219, 17.954], [3.282, 7.239, 17.091], [0.079, 1.782, 23.657], [3.581, 5.594, 22.131], [8.832, 6.708, 21.846], [2.004, 4.072, 16.248], [1.94, 3.95, 19.625], [8.83, 1.46, 21.844], [0.071, 6.582, 18.297], [7.052, 8.05, 19.61], [3.585, 9.48, 23.608], [0.084, 7.035, 23.661], [0.201, 2.854, 19.405], [8.799, 9.181, 19.605], [5.338, 9.428, 21.651], [5.331, 1.456, 21.848], [8.907, 5.25, 17.88], [8.834, 8.181, 23.234], [7.08, 5.593, 22.135], [0.029, 5.352, 19.997], [1.815, 0.391, 18.074], [3.58, 0.344, 22.13], [7.07, 4.226, 23.611], [1.837, 9.428, 21.647], [0.668, 2.612, 16.618], [5.327, 2.931, 23.236], [8.584, 10.424, 17.967], [3.376, 8.482, 15.654], [5.189, 9.119, 19.373], [8.821, 4.18, 21.653], [7.084, 7.033, 23.662], [1.827, 4.178, 21.651], [7.098, 6.564, 18.202], [0.072, 4.225, 23.607], [3.576, 4.228, 23.608], [5.377, 7.563, 17.706], [5.072, 5.672, 13.072], [5.478, 3.602, 14.836], [5.731, 9.172, 15.482], [3.333, 2.608, 15.855], [3.151, 6.96, 12.462], [2.314, 0.3, 15.612], [8.08, 9.453, 12.628], [8.037, 8.851, 15.427], [9.152, 3.771, 15.761], [8.669, 2.472, 17.855], [1.374, 7.103, 14.098], [9.109, 9.329, 16.606], [3.245, 8.226, 18.906], [8.427, 7.186, 13.887], [5.784, 4.925, 17.776], [5.655, 10.257, 17.889], [5.482, 4.946, 16.029]]}, "structure_after_r2SCAN": {"cell_angstrom": [10.5, 10.5, 29.0], "elements": "O Si O O Si O O O Si O O O Si Si O O Si O O Si Si Si O O O O O O O Si Si O O Si O Si Si O Si O O O O O O O Si O O Si O Si O Si O Si O O O Si O O O Si O O Si Si O O O O O O Hf O O Hf O Hf O Hf O O Hf O O O O O O Hf O O Hf Hf O O Hf O Hf O O O O O O Hf Hf Hf O Hf O Hf Hf O Hf O O O O Hf O O O Hf Hf O O Hf O O O Hf O O Hf O O O Hf O O O Sr O Sr O O Sr O O Sr O Sr Al O Sr O O Al", "tags": "11101001111001111000000001101101110011010000100011111010011010010000101122212222121121212211212111112211211111222112112211221221122212111222122111111111111111111", "positions_angstrom": [[7.378, 2.471, 16.362], [9.677, 9.667, 12.097], [5.972, 6.167, 9.238], [5.727, 4.44, 7.426], [6.316, 2.566, 15.111], [9.86, 3.636, 6.026], [4.069, 10.345, 7.765], [7.676, 7.869, 10.538], [0.685, 1.698, 11.964], [6.829, 3.858, 9.796], [6.332, 7.573, 12.778], [3.89, 1.062, 5.422], [5.192, 7.603, 6.21], [6.027, 0.998, 11.003], [0.813, 5.186, 10.433], [3.216, 5.733, 9.262], [1.636, 6.207, 9.43], [2.062, 2.992, 5.775], [9.553, 6.292, 6.184], [6.739, 4.906, 8.584], [4.602, 10.347, 6.22], [10.162, 10.208, 6.652], [0.714, 2.523, 7.962], [4.682, 3.587, 5.338], [3.867, 2.398, 7.681], [0.129, 8.534, 12.614], [2.195, 1.328, 12.434], [0.279, 1.008, 5.855], [8.887, 2.26, 9.244], [8.574, 8.718, 9.474], [3.622, 2.554, 6.061], [1.759, 7.68, 10.136], [4.692, 1.334, 11.881], [6.93, 8.647, 11.768], [6.201, 0.14, 6.387], [4.479, 6.776, 9.054], [3.026, 8.061, 11.123], [0.618, 1.565, 10.366], [4.22, 1.172, 8.707], [3.106, 1.048, 9.867], [7.399, 4.626, 5.45], [4.439, 8.884, 5.512], [8.222, 4.952, 7.897], [5.248, 6.187, 5.416], [5.652, 1.306, 9.435], [1.017, 6.368, 7.892], [5.783, 4.693, 5.833], [9.318, 7.638, 8.52], [10.326, 5.563, 13.009], [10.454, 4.619, 11.737], [3.054, 9.595, 11.642], [3.278, 0.67, 11.43], [10.086, 0.691, 12.566], [8.778, 4.847, 6.35], [6.133, 9.904, 11.162], [7.301, 9.563, 6.89], [8.658, 9.953, 6.111], [0.536, 3.23, 12.421], [6.202, 1.215, 14.294], [10.303, 7.266, 7.276], [7.333, 1.89, 11.353], [10.142, 0.188, 8.206], [4.367, 7.405, 7.581], [8.06, 3.016, 10.41], [7.586, 9.566, 8.492], [0.325, 8.695, 6.622], [10.347, 1.604, 8.974], [0.586, 2.57, 6.347], [8.993, 4.087, 11.179], [6.732, 8.081, 6.487], [9.476, 9.66, 10.449], [4.362, 7.91, 10.185], [10.087, 9.619, 21.332], [6.587, 6.896, 21.532], [3.088, 8.37, 22.917], [8.461, 5.591, 19.566], [4.829, 1.974, 23.341], [1.334, 0.534, 21.811], [6.58, 4.366, 21.335], [1.334, 5.782, 21.818], [2.337, 5.086, 14.598], [6.59, 8.369, 22.922], [4.824, 5.5, 19.758], [5.062, 5.85, 15.615], [8.335, 0.532, 21.818], [2.483, 7.529, 16.546], [8.333, 1.972, 23.346], [8.397, 0.302, 19.704], [1.337, 9.665, 23.284], [3.085, 6.895, 21.529], [10.203, 8.05, 17.491], [10.095, 4.112, 19.13], [3.084, 1.646, 21.525], [8.111, 3.042, 19.272], [10.081, 3.118, 22.922], [3.135, 9.821, 19.216], [4.92, 10.638, 19.768], [1.501, 8.362, 19.253], [8.249, 1.534, 17.971], [4.79, 3.12, 18.787], [3.082, 3.118, 22.918], [8.34, 9.665, 23.294], [2.924, 5.264, 17.658], [11.668, 0.355, 19.574], [4.837, 7.226, 23.341], [8.253, 6.073, 15.721], [11.69, 10.511, 15.952], [6.37, 4.214, 19.257], [11.701, 1.419, 17.624], [4.554, 7.593, 16.701], [1.334, 1.971, 23.342], [4.835, 5.783, 21.816], [10.086, 6.896, 21.53], [3.316, 4.24, 15.976], [3.173, 4.139, 19.319], [10.084, 1.649, 21.529], [1.355, 6.794, 18.037], [8.292, 8.274, 19.221], [4.839, 9.668, 23.293], [1.338, 7.223, 23.346], [1.471, 3.034, 19.054], [10.023, 9.385, 19.28], [6.592, 9.616, 21.336], [6.585, 1.645, 21.532], [10.268, 5.453, 17.578], [10.088, 8.369, 22.919], [8.334, 5.781, 21.82], [1.305, 5.533, 19.706], [3.055, 0.604, 17.731], [4.834, 0.532, 21.815], [8.325, 4.414, 23.296], [3.091, 9.617, 21.332], [1.965, 2.791, 16.23], [6.581, 3.12, 22.921], [9.816, 10.628, 17.604], [4.65, 8.973, 15.423], [6.454, 9.349, 19.026], [10.076, 4.368, 21.338], [8.339, 7.222, 23.347], [3.082, 4.367, 21.335], [8.337, 6.722, 17.803], [1.327, 4.414, 23.292], [4.83, 4.417, 23.293], [6.62, 7.837, 17.345], [4.86, 5.685, 13.108], [6.735, 4.043, 14.44], [6.983, 9.702, 15.241], [4.765, 2.905, 15.585], [3.126, 7.072, 12.36], [3.54, 0.667, 15.323], [8.132, 9.391, 12.637], [9.249, 8.923, 15.132], [10.412, 4.097, 15.335], [9.96, 2.698, 17.532], [1.632, 7.417, 14.126], [10.326, 9.489, 16.286], [4.473, 8.454, 18.559], [8.718, 7.137, 13.657], [6.842, 5.132, 17.569], [6.844, 10.58, 17.574], [6.748, 5.188, 15.821]]}, "run_times": ["melt and quench of 2 cells with the learned potential PET-MAD, 64 runs (161 atoms): 2,512 to 5,317 s each on 4 vCPUs (AMD EPYC, Intel Xeon).", "r²SCAN relaxation, 128 runs (161 atoms): 124 to 1,238 s each on 16 vCPUs (AMD EPYC, Intel Xeon).", "HSE06 single point, 4 runs (161 atoms): 548 to 778 s each on 16 vCPUs (AMD EPYC, Intel Xeon)."]}